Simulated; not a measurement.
{"what": "The least recoil energy that knocks HfF₃ off a surface, as in sputtering and in the ion step of plasma atomic layer etching", "surface": "a rearranged form of amorphous HfO₂ with F", "kick": "It's given to the group HfF₃, led by its Hf, with ligands that it shared with its neighbours, along the outward normal. All its atoms get the same velocity, whereas a real collision usually hits one. Of a recoil of the Hf alone, only 76% would be the motion of the group as a whole, so its threshold could be quite different.", "series": "Other records change the material, its ending, the modifier, its coverage, the kicked atoms or the angle.", "method": "Born–Oppenheimer molecular dynamics in plane-wave PAW DFT, with r²SCAN in VASP, a cutoff of 400 eV and no dipole correction. It has Γ alone, Gaussian smearing of 0.08 eV, whose free energy it follows, and the PAW files F, H, Hf_pv and O.", "search": "The kicked atoms are given one common velocity, and the rest start still, at 0 K. Velocity Verlet moves them on VASP's forces, with no thermostat and a time step that keeps each move under about 0.1 Å. As bonds stretch, the electrons are solved again from spin-polarised starts, and a lower state is taken. A trial near the threshold then goes back to about where that state became the lower. The energy that it still gains is added to the outward motion of the kicked atoms and their ligands. A trial ends once the leading atom has turned back, or has come clear, with whatever it carries, by 2.5 Å more than the covalent radii's sum and at least 4 Å, or by 0.8 Å less once it's over the whole slab and pulled by under 0.2 eV/Å. One that does neither in 1.6 ps or 700 steps, or that nears the slab's next image, counts as not leaving. One that is clear counts as leaving if it has energy to spare. That is its kinetic energy along the normal, less the binding that remains and the numerical drift of the total energy, of which a hot molecule, or one with atoms that weren't kicked, is charged only its rise's share. The binding comes from the slab and the fragment calculated apart, each neutral and as it stands. Kicks are tried until one that takes it off and one that doesn't lie within 6%. That assumes that a stronger kick never does less, which can fail where the atom runs into others or can take them with it. Where that seemed likely, a weaker kick was tried too.", "limits": "This is one site and one direction, and counts only the first flight. What leaves is taken to be neutral, and the electrons stay in their lowest state that was found. Their total spin is free to change, which a real flight may be too quick for, and would then cost more. There are no vibrations, which would spread the threshold, and no spin–orbit coupling, which would lower it for a heavy open-shell atom. It isn't the ion energy at which sputtering begins, since an ion passes on only part of its energy, and that has to be turned outwards.", "check_against_measurements": "Three thresholds in r²SCAN were checked against electron-beam damage. A threshold's largest part is the energy to free an atom, which was checked by 24 elements' cohesive energies, without zero-point or spin–orbit terms. In r²SCAN those are a mean of 0.36 eV (6%) off, and the differences between elements 0.51 eV (25%), of which 94% have the right sign. The three thresholds meet the marks that were set beforehand, and those differences miss theirs, of 20%. Neither check has a surface of this sort, so it's unchecked.", "slab": "Hf₂₈F₈H₆O₅₅, over 119 Å². The slab was cut from a glass that the learned potential PET-MAD-S 1.6 quenched from the melt, and that r²SCAN+rVV10 relaxed to zero stress. Its lower part is held, and carries three split water molecules. That potential placed the water, and annealed the slab, and r²SCAN+rVV10 then chose among several forms. The top's F atoms took the places of the hydroxyls from four split water molecules. This is one patch of 1.2 nm² of one glass, whose sites differ from each other and from other patches'. All that, and any count in its name, describes the surface as it was first made. A further search with nothing added, on learned potentials and then in DFT, found a rearranged form, which is the start here. Its energy against the first, in eV a cell, is -0.29 in r²SCAN+rVV10, -0.28 in RPBE and -0.23 in rev-vdW-DF2. Back bonds broken: 5 Hf–F and 4 Hf–O. New ones: 3 Hf–O and 4 Hf–F. A real surface needn't have this form. Its lattice is r²SCAN+rVV10's, from our DFT code. Its free atoms were relaxed in r²SCAN in VASP, to a largest force of 0.04 eV/Å.", "threshold_in_r²SCAN": {"eV": 18.1, "between_eV": [17.66, 18.63], "found": "as the middle of those two kicks, to within 2.7%", "the_Hf_leaves_just_above_it_as": "HfF₃", "ratio_to_the_frozen_removal_energy": 1.22}, "the_kicked_atoms": {"about": "In r²SCAN, before the kick. Bonds are judged by distance, up to 1.25 times the covalent radii's sum, but none is counted between a compound's cations, and only one for an H on a non-metal. Bader's charges scatter by about 0.1 e between like atoms.", "kicked_mass_Da": 235.5, "depth_of_the_Hf_under_the_highest_atom_Å": 3.01, "bonds_to_the_rest_Å": {"Hf–O": [1.98, 2.0, 2.04], "F–Hf": [2.04, 2.1]}, "bonds_within_the_group_Å": {"Hf–F": [1.94, 2.07, 2.34]}, "Bader_charges_e": {"the_kicked_Hf": 2.68, "the_whole_group": 0.47, "mean_of_the_atoms_that_hold_it": {"Hf": 2.66, "O": -1.29}}, "the_slab's_gap_on_these_k_points_eV": 4.32}, "frozen_removal_energy": {"about": "The energy to take the kicked atoms far away with every atom frozen, theirs and the slab's, as single points on the r²SCAN structure. The slab and the free atoms are each neutral, and each the lowest that a few starting spins led to. The other methods start from r²SCAN's electronic states, and only rVV10 has long-range dispersion. Nothing relaxes, so it's more than a desorption energy.", "eV": {"r²SCAN": 14.87, "r²SCAN+rVV10": 15.32, "PBEsol": 14.27, "RPBE": 12.04, "HSE06": 14.75}, "the_methods": "agree that it costs energy", "spread_eV": 3.28, "spread_%_of_r²SCAN's": 22.0, "moments_in_r²SCAN_μB": {"free HfF₃": 1, "the slab that is left": 1.0}}, "trials_in_r²SCAN": [{"kick_eV": 17.66, "outcome": "the Hf turned back", "after_fs": 320, "steps_calculated": 116, "highest_rise_of_the_group's_centre_Å": 4.43, "drift_of_the_total_energy_%_of_the_kick": 3.6}, {"kick_eV": 18.63, "outcome": "HfF₃ leaves", "after_fs": 300, "steps_calculated": 141, "highest_rise_of_the_group's_centre_Å": 5.31, "kinetic_energy_along_the_normal_eV": 0.65, "binding_that_remains_eV": 0.4, "spare_eV": 0.02, "gained_by_changes_of_spin_state_eV": 0.03, "drift_of_the_total_energy_%_of_the_kick": 2.9}, {"kick_eV": 19.65, "outcome": "HfF₃ leaves", "after_fs": 261, "steps_calculated": 104, "highest_rise_of_the_group's_centre_Å": 5.52, "kinetic_energy_along_the_normal_eV": 1.86, "binding_that_remains_eV": 0.43, "spare_eV": 1.15, "gained_by_changes_of_spin_state_eV": 0.03, "drift_of_the_total_energy_%_of_the_kick": 2.4}, {"kick_eV": 21.12, "outcome": "HfF₃ leaves", "after_fs": 236, "steps_calculated": 95, "highest_rise_of_the_group's_centre_Å": 5.79, "kinetic_energy_along_the_normal_eV": 3.68, "binding_that_remains_eV": 0.59, "spare_eV": 2.75, "gained_by_changes_of_spin_state_eV": 0.01, "drift_of_the_total_energy_%_of_the_kick": 2.4}], "the_slowest_flight_that_left": {"about": "In r²SCAN, after the kick of 18.63 eV. The rise, the kinetic energy and the pull are along the normal, for the centre of mass of the kicked atoms with any ligands that hung on them, less any that have broken away. Their moment is that within the PAW spheres, which hold only part of it.", "columns": ["fs", "rise_Å", "kinetic_energy_eV", "the_cell's_potential_energy_eV", "pull_back_eV_per_Å", "moment_μB"], "rows": [[14.64, 0.55, 15.64, 2.54, 8.2, 0.0], [29.9, 1.06, 11.51, 5.45, 7.26, 0.0], [46.15, 1.53, 8.9, 8.22, 4.04, 0.0], [65.09, 2.01, 7.28, 9.57, 2.9, 0.0], [86.16, 2.5, 6.13, 10.63, 2.01, 0.0], [110.7, 3.03, 4.94, 10.52, 2.67, 0.0], [138.14, 3.54, 3.57, 10.63, 2.57, 0.0], [168.18, 4.01, 2.47, 11.72, 2.0, 0.0], [207.18, 4.5, 1.52, 12.57, 2.08, 0.0], [261.18, 5.01, 0.81, 14.0, 0.83, 0.24]], "hardest_pull_eV_per_Å": 8.47, "at_a_rise_of_Å": 0.73, "as_HfF₃_comes_clear": {"angle_from_the_normal_deg": 56, "kinetic_energy_of_its_sideways_motion_eV": 1.38, "kinetic_energy_of_its_rotation_and_vibration_eV": 0.32, "kinetic_energy_of_the_slab_eV": 2.48, "largest_move_of_an_atom_of_the_slab_Å": 3.31}}, "tests_of_the_method": {"The frozen removal energy in r²SCAN on a shifted 2×2 mesh": {"eV": 14.87, "difference_eV": 0.0, "difference_%": 0.0}}, "structure": {"about": "In Å, with atoms counted from 0.", "cell": [[11.045, 0.0, 0.0], [-0.301, 10.819, 0.0], [0.0, 0.0, 27.0]], "symbols": ["O", "O", "O", "Hf", "Hf", "O", "O", "O", "Hf", "O", "Hf", "Hf", "O", "O", "O", "O", "O", "Hf", "O", "Hf", "Hf", "O", "O", "O", "O", "O", "O", "Hf", "O", "O", "Hf", "O", "Hf", "Hf", "O", "Hf", "O", "O", "O", "Hf", "O", "H", "H", "O", "H", "H", "O", "H", "H", "O", "Hf", "O", "O", "O", "O", "O", "Hf", "Hf", "O", "O", "Hf", "O", "O", "Hf", "O", "O", "O", "O", "Hf", "O", "Hf", "O", "Hf", "O", "O", "O", "O", "Hf", "Hf", "Hf", "Hf", "O", "O", "O", "Hf", "O", "O", "Hf", "O", "F", "F", "F", "F", "F", "F", "F", "F"], "positions": [[4.261, 1.958, 4.916], [9.528, 8.735, 4.066], [10.165, 4.413, 4.75], [1.026, 4.792, 4.981], [-0.088, 9.996, 4.558], [4.146, 7.474, 2.655], [6.901, 8.256, 4.61], [1.971, 3.436, 3.627], [3.057, 7.979, 4.209], [5.046, 4.194, 6.951], [2.333, 1.742, 4.914], [5.618, 2.347, 6.356], [9.872, 0.572, 5.287], [7.57, 2.533, 5.751], [1.544, 9.102, 3.87], [0.983, 5.385, 6.872], [2.018, 6.307, 4.3], [8.725, 8.243, 5.782], [9.403, 6.454, 6.39], [8.717, 4.309, 6.109], [5.617, 9.168, 6.042], [10.53, 9.066, 6.431], [4.279, 2.08, 8.061], [5.564, 0.263, 6.567], [1.72, 0.124, 5.932], [3.958, 7.954, 6.117], [6.887, 7.56, 6.973], [8.797, 1.012, 6.78], [7.66, 9.826, 6.836], [9.74, 2.813, 7.216], [-0.152, 6.857, 7.828], [7.726, 4.499, 7.956], [0.732, 10.249, 7.7], [0.517, 3.438, 7.92], [1.548, 3.061, 6.13], [6.206, 5.764, 7.69], [1.466, 8.172, 7.661], [6.846, 1.814, 8.203], [5.192, 9.052, 8.168], [3.387, 7.977, 8.179], [6.962, 5.309, 5.578], [6.879, 6.044, 4.958], [6.892, 8.544, 3.691], [1.034, 0.885, 3.479], [0.503, 1.544, 3.021], [2.618, 3.776, 3.006], [4.565, 9.685, 4.312], [4.377, 10.627, 4.22], [3.936, 6.808, 2.0], [4.203, 6.122, 8.364], [4.117, 3.97, 8.887], [9.34, 8.107, 8.722], [10.046, 0.166, 8.223], [10.321, 5.041, 8.634], [5.953, 4.482, 9.737], [2.828, 10.212, 8.556], [5.167, 0.314, 8.62], [7.329, 8.74, 8.744], [1.03, 1.487, 8.36], [3.914, 2.91, 10.747], [7.561, 3.059, 9.532], [0.014, 3.142, 10.22], [0.304, 6.939, 9.972], [4.168, 5.135, 13.059], [6.681, 6.936, 9.401], [0.474, 9.853, 9.813], [4.488, 0.225, 10.586], [6.652, 10.527, 9.459], [10.85, 1.036, 10.013], [8.386, 4.327, 10.929], [10.236, 5.162, 10.618], [8.921, 1.67, 10.139], [2.337, 10.256, 10.636], [2.143, 4.015, 9.125], [6.62, 1.96, 10.96], [7.881, 8.942, 10.768], [2.853, 8.084, 10.148], [9.881, 8.529, 10.697], [7.097, 5.898, 11.015], [7.922, 0.174, 11.118], [4.931, 1.677, 11.947], [1.68, 1.256, 11.065], [9.631, 10.535, 11.385], [0.765, 5.079, 11.804], [1.922, 3.43, 11.099], [8.991, 6.693, 11.238], [3.169, 5.389, 11.235], [1.869, 6.945, 11.468], [5.827, 5.974, 12.466], [2.175, 9.085, 12.245], [5.255, 3.341, 13.138], [3.746, 0.671, 13.103], [6.595, 0.204, 12.667], [0.066, 7.921, 12.258], [2.703, 3.533, 13.038], [2.841, 6.756, 13.292], [4.176, 5.231, 14.954]], "held_atoms": [0, 1, 2, 3, 4, 5, 6, 7, 8, 9, 10, 11, 12, 13, 14, 15, 16, 17, 18, 19, 20, 21, 22, 23, 24, 25, 26, 27, 28, 29, 30, 31, 32, 33, 34, 35, 36, 37, 38, 39, 40, 41, 42, 43, 44, 45, 46, 47, 48], "kicked_atoms": [80, 91, 90, 92], "direction_of_the_kick": [0, 0, 1], "moves_of_over_0.2_Å_by_the_end_of_the_trial_at_18.63_eV": {"O 52": [-0.7, 0.1, 0.41], "O 54": [-0.05, -0.45, 0.07], "O 55": [-0.19, -0.05, -0.07], "Hf 56": [0.02, 0.06, 0.28], "O 58": [-0.4, -0.05, 0.06], "O 59": [-0.16, 0.13, -0.03], "O 61": [-0.42, -0.05, 0.09], "Hf 63": [0.01, 0.41, -0.03], "O 65": [-0.21, 0.05, 0.0], "O 66": [-0.15, 0.16, -0.02], "O 67": [-0.15, -0.21, 0.41], "Hf 68": [-0.36, -0.13, 0.15], "O 69": [-0.11, 0.28, -0.26], "O 71": [-0.59, -0.13, 0.71], "Hf 72": [-0.12, 0.1, -0.13], "O 74": [0.43, -2.2, 2.44], "O 75": [-0.07, -0.55, 0.28], "O 76": [-0.07, 0.21, -0.07], "Hf 77": [0.07, -0.17, 0.09], "Hf 78": [0.11, 0.41, 0.14], "Hf 79": [-0.06, -0.49, 0.55], "Hf 80": [1.98, -0.74, 5.52], "O 81": [-0.33, -0.02, 0.03], "O 82": [-0.07, -0.34, 0.26], "O 83": [0.26, 0.08, -0.37], "O 85": [0.27, -0.12, 0.29], "O 86": [0.43, 0.67, -0.02], "Hf 87": [0.12, 0.2, -0.05], "O 88": [0.2, -0.09, 0.18], "F 89": [0.0, 0.28, 0.02], "F 90": [3.09, -1.06, 3.96], "F 91": [1.5, -0.38, 3.45], "F 92": [-0.28, 0.67, 6.48], "F 93": [0.17, 0.07, 0.08], "F 94": [0.07, 0.44, -0.18], "F 95": [0.06, 0.32, 0.13], "F 96": [0.22, -0.49, -0.16]}}, "run_times": ["r²SCAN relaxation in VASP (97 atoms): 1,120 s on 16 vCPUs (Intel Xeon).", "single point in VASP (r²SCAN), 7 runs (93 to 97 atoms): 115 to 4,402 s each on 16 vCPUs (AMD EPYC, Intel Xeon).", "single points of a free atom or molecule in VASP, in several spin states (r²SCAN), 4 runs (4 atoms): 205 to 383 s each on 16 vCPUs (AMD EPYC).", "a leg of a r²SCAN trajectory in VASP, 19 runs (97 atoms): 3,006 to 11,993 s each on 16 vCPUs (AMD EPYC).", "single points in VASP (r²SCAN, r²SCAN+rVV10, PBEsol, RPBE), 2 runs (93 to 97 atoms): 378 to 986 s each on 16 vCPUs (AMD EPYC, Intel Xeon).", "single points of a free atom or molecule in VASP, in several spin states (r²SCAN, r²SCAN+rVV10, PBEsol, RPBE) (4 atoms): 374 s on 16 vCPUs (Intel Xeon).", "r²SCAN single point in VASP, with Bader's charges by critic2 (97 atoms): 179 s on 16 vCPUs (AMD EPYC).", "single points in VASP (r²SCAN, HSE06), 2 runs (93 to 97 atoms): 987 to 2,610 s each on 16 vCPUs (Intel Xeon).", "single points of a free atom or molecule in VASP, in several spin states (r²SCAN, HSE06) (4 atoms): 537 s on 16 vCPUs (Intel Xeon)."]}